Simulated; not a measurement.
{"formula": "HfTa3Co2", "space_group": "Fmm2", "property": "relaxed structure and formation energy", "method": {"name": "r²SCAN", "program": "our DFT code", "known_error": "On alloys and other crystals with few anions or none in our tests, it missed measured formation enthalpies by 0.05 eV per atom and volumes by 1.5% on average. Its competing phases and elements may have used any of our builds. Put on one zero, their energies agreed within 0.13 meV per atom in nine of ten, but about one magnetic run in fifty ended in another state."}, "notes": ["A learned potential took the relaxation's first steps, and DFT finished it. No distortion of lower symmetry was looked for, except any that an order of spins or orbitals brings, so the crystal may be unstable against one.", "The values with spin–orbit coupling rest on a further run, with no atom moved. All the others leave it out. In our tests on six compounds, our DFT code and VASP differed by 0.01 eV per atom on average in the coupling's effect on the formation energy.", "The hull is built from a list of measured and predicted phases of these elements, in the same method. Most of those were relaxed by a learned potential and then loosely by DFT, which in a few left the potential's cell as it was.", "In our tests the cohesive energies of 22 transition metals missed by 0.4 eV per atom on average, and a compound carries its elements' errors in proportion.", "The states at the Fermi level are averaged over about 0.1 eV.", "A label such as Ta1 counts that element's sites, in the structure's order.", "The formation energy is relative to hcp Hf, bcc Ta and ferromagnetic fcc Co (lower in r²SCAN than its usual form).", "Our list of phases has no other structure of this formula, so none was compared.", "r²SCAN puts the magnetic metals Cr, Fe and Co too low in energy beside many of their compounds, so one that has been made can seem unstable, most of all where that element is among its competing phases. In our tests, the formation energies of CoSb, Co₂P, Zr₂Co, HfCo₂, FeGe, FeSi and Cr₃Si lay about 0.1 to 0.2 eV per atom above measured ones, but those of Pt's alloys with Cr or Fe (CrPt₃, FePt, FePt₃ and Fe₃Pt) lay about as far below."], "structure": {"cell": {"a": 5.065, "b": 8.731, "c": 8.555}, "sites": [["Hf", "4a", 0, 0, 0], ["Ta", "4a", 0, 0, 0.3283], ["Ta", "8c", 0, 0.1615, 0.6605], ["Co", "8b", 0.25, 0.25, 0.4092]], "relaxed_in": "r²SCAN", "before_relaxation": {"source": "a calculated one from the Open Quantum Materials Database", "space_group": "Fmm2", "cell": {"a": 5.036, "b": 8.718, "c": 8.7}, "sites": [["Hf", "4a", 0, 0, 0], ["Ta", "4a", 0, 0, 0.3244], ["Ta", "8c", 0, 0.1615, 0.6621], ["Co", "8b", 0.25, 0.25, 0.4115]]}}, "values": {"formation_energy_eV_per_atom": -0.16, "energy_above_hull_meV_per_atom": 69, "cohesive_energy_eV_per_atom": 6.77, "band_gap_eV": 0.0, "states_at_fermi_level_per_eV_per_atom": 0.83, "unenhanced_sommerfeld_coefficient_mJ_per_K2_per_mol_of_atoms": 1.97, "density_g_per_cm3": 14.73, "volume_Å3_per_atom": 15.76, "magnetic_order": "none", "formation_energy_with_spin_orbit_eV_per_atom": -0.173, "band_gap_with_spin_orbit_eV": 0.0, "states_at_fermi_level_with_spin_orbit_per_eV_per_atom": 0.85, "dimensions_of_bonding": 3, "is_polar": true, "nearest_neighbours_Å": {"Co–Co": 2.53, "Ta–Co": 2.59, "Hf–Co": 2.64}, "neighbours": {"Hf": "4 Co at 2.64 Å and 11 Ta at 2.81 to 3.26 Å", "Ta1": "4 Co at 2.62 Å, 3 Hf (1 at 2.81 and 2 at 2.93 Å) and 8 Ta (2 at 3.17, 4 at 3.23 and 2 at 3.29 Å)", "Ta2": "4 Co (2 at 2.59 and 2 at 2.61 Å), 7 Ta at 2.82 to 3.29 Å and 4 Hf (2 at 3.21, 1 at 3.23 and 1 at 3.26 Å)", "Co": "2 Co at 2.53 Å, 6 Ta (2 at 2.59, 2 at 2.61 and 2 at 2.62 Å) and 2 Hf at 2.64 Å"}, "lowest_mixture_of_other_formulas": [{"formula": "Ta2Co", "space_group": "I4/mcm", "share_of_atoms": 0.5, "formation_energy_eV_per_atom": -0.18, "structure_is_from": "the Materials Project"}, {"formula": "HfCo", "space_group": "Pm-3m", "share_of_atoms": 0.333, "formation_energy_eV_per_atom": -0.412, "structure_is_from": "the Materials Project"}, {"formula": "Ta", "space_group": "P-42_1m", "share_of_atoms": 0.167, "formation_energy_eV_per_atom": -0.01, "lies_below_the_elements_reference": true, "structure_is_from": "the Materials Project"}], "energy_above_that_mixture_meV_per_atom": 69}, "notes_on_the_results": {"notes": ["The relaxed crystal is itself among the listed phases, one from OQMD.", "No lower state came from starting with parallel or opposed spins."]}, "run_times": {"relaxation_and_ground_state": ["The learned potential PET-OMat, first guess at the structure, which DFT may not use (6 atoms): 12 s on 4 vCPUs (AMD EPYC).", "Our DFT code, r²SCAN single point, 2 runs (6 atoms): 11 s (96 k-points, spin-polarised) and 17 s (10×10×10 k-mesh) on 4 vCPUs.", "Our DFT code, r²SCAN relaxation (6 atoms, 360 k-points, 6 steps): 20 s on 4 vCPUs (Intel Xeon 6975P-C).", "Our DFT code, r²SCAN single point, 10 runs (light settings): from 15 s (6 atoms, 7×7×7 k-mesh) to 51 s (12 atoms, 180 k-points, spin-polarised) on 4 vCPUs (AMD EPYC), summing to 5.3 min.", "Our DFT code, r²SCAN single point with band energies (6 atoms, 8×8×8 k-mesh, bands at 367 k-points): 27 s on 4 vCPUs (Intel Xeon 6975P-C).", "Our DFT code, r²SCAN single point with density of states (6 atoms, 6×6×6 k-mesh, 12×12×12 k-mesh for the density of states): 24 s on 4 vCPUs (Intel Xeon 6975P-C).", "Our DFT code, r²SCAN+SOC single point with density of states (6 atoms, 6×6×6 k-mesh, 12×12×12 k-mesh for the density of states): 30 s on 16 vCPUs (AMD EPYC).", "Together these used 36 vCPU-minutes."]}}